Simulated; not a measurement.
{"formula": "SnTaNbO6", "space_group": "Cm", "property": "phonon spectrum", "method": {"name": "harmonic phonons by finite displacements in r²SCAN+rVV10", "program": "Our DFT code for the forces and phonopy 4.13 for the interpolation, with our own scripts for the force constants and sums", "known_error": "In our tests of r²SCAN, 11 of 136 crystals with a measured structure had an imaginary mode, and in 7 crystals whose lowest mode was at 20i to 73i cm⁻¹, VASP's lay within 9 cm⁻¹ of it."}, "notes": ["The force constants are from frozen waves at 6 distinct wavevectors, on a superlattice that is at least 7 Å across.", "The LO–TO splitting is from Born charges and ε∞ found by perturbation theory in our DFT code with r²SCAN.", "The optical frequencies at Γ are without the shift of the longitudinal modes.", "The zone's boundary is listed only where a wave doubles the cell.", "The dispersion's lines are in the reciprocal axes of the conventional cell, and run from Γ up to the wave that doubles the primitive cell. A point with * is interpolated, which is least sure for the lowest branches, and can make a real mode imaginary. At ζ = 0 the longitudinal modes have their shift for that direction. On a superlattice under 10 Å across, a low mode with * can be off by half or more, as one was in our test of HfVGe.", "A negative frequency is an imaginary one.", "Wavevectors q are in the reciprocal axes of the conventional cell.", "The values leave out spin–orbit coupling.", "The remaining notes are on the crystal's structure and ground state.", "The gap in r²SCAN+rVV10 is typically 20 to 30% too narrow, by our tests."], "caution": "Some of these results are doubtful; see the notes after them.", "structure": {"cell": {"a": 9.901, "b": 3.835, "c": 7.508, "beta": 113.78}, "sites": [["Sn", "2a", 0, 0, 0], ["Ta", "2a", 0.183, 0, 0.6427], ["Nb", "2a", 0.8262, 0, 0.3961], ["O", "2a", 0.0271, 0, 0.7224], ["O", "2a", 0.3056, 0, 0.4591], ["O", "2a", 0.3475, 0, 0.8774], ["O", "2a", 0.695, 0, 0.1491], ["O", "2a", 0.7056, 0, 0.5903], ["O", "2a", 1.0016, 0, 0.3671]], "relaxed_in": "r²SCAN+rVV10", "starting_structure": "a calculated one, made by putting other elements into a structure from the Materials Project or the Crystallography Open Database and relaxing it with the learned potential PET-OMat"}, "values": {"has_imaginary_modes": true, "most_imaginary_frequency_cm-1": -123, "most_imaginary_at": "q = (1/2, 1/2, 1/2)", "highest_frequency_cm-1": 873, "optical_frequencies_at_gamma_cm-1": [-74, 97, 119, 121, 140, 164, 183, 184, 192, 248, 252, 277, 282, 292, 367, 432, 494, 504, 521, 618, 683, 720, 791, 836], "highest_longitudinal_frequency_at_gamma_cm-1": 867, "frequencies_at_zone_boundary_cm-1": {"q = (1/2, 1/2, 1/2)": [-123, 65, 84, 91, 115, 136, 153, 154, 162, 194, 210, 229, 251, 295, 323, 355, 362, 386, 397, 436, 470, 627, 672, 685, 719, 845, 872], "q = (1/2, 1/2, 0)": [-118, 58, 74, 87, 98, 134, 147, 153, 165, 184, 192, 248, 251, 284, 331, 341, 354, 388, 398, 429, 480, 614, 652, 703, 734, 846, 870], "q = (0, 0, 1/2)": [-81, 47, 48, 69, 87, 118, 121, 132, 159, 180, 222, 224, 251, 253, 272, 280, 303, 379, 440, 496, 521, 559, 656, 683, 734, 824, 862], "q = (1, 0, 1/2)": [-74, 56, 57, 77, 95, 113, 124, 153, 166, 178, 218, 220, 251, 251, 272, 275, 310, 372, 455, 480, 502, 520, 683, 702, 737, 808, 862], "q = (1, 0, 0)": [-72, 33, 70, 74, 88, 112, 121, 161, 164, 168, 200, 212, 228, 247, 276, 280, 310, 362, 458, 479, 510, 520, 645, 683, 753, 833, 854]}, "dispersion_cm-1": {"(ζ, 0, 0)": {"ζ = 0": [-74, 0, 0, 0, 107, 121, 140, 143, 179, 183, 192, 199, 248, 252, 279, 282, 332, 369, 433, 495, 505, 521, 683, 709, 787, 813, 860], "ζ = 1/2*": [-72, 36, 53, 81, 99, 121, 123, 141, 149, 175, 205, 217, 245, 250, 270, 274, 329, 362, 441, 483, 509, 520, 682, 683, 761, 829, 859], "ζ = 1": [-72, 33, 70, 74, 88, 112, 121, 161, 164, 168, 200, 212, 228, 247, 276, 280, 310, 362, 458, 479, 510, 520, 645, 683, 753, 833, 854]}, "(0, ζ, 0)": {"ζ = 0": [0, 0, 0, 42, 97, 119, 129, 140, 164, 184, 191, 219, 252, 277, 282, 292, 314, 367, 432, 494, 504, 618, 677, 720, 757, 791, 836], "ζ = 1/2*": [-117, 63, 81, 94, 118, 129, 141, 154, 163, 180, 212, 226, 248, 292, 317, 350, 359, 384, 401, 428, 476, 610, 662, 699, 732, 844, 870], "ζ = 1": [-72, 33, 70, 74, 88, 112, 121, 161, 164, 168, 200, 212, 228, 247, 276, 280, 310, 362, 458, 479, 510, 520, 645, 683, 753, 833, 854]}, "(0, 0, ζ)": {"ζ = 0": [-74, 0, 0, 0, 101, 121, 126, 156, 183, 184, 192, 201, 248, 252, 282, 283, 303, 372, 449, 501, 521, 545, 655, 683, 743, 820, 865], "ζ = 1/4*": [-77, 30, 30, 43, 96, 120, 127, 151, 156, 182, 212, 213, 250, 252, 278, 281, 303, 375, 445, 498, 521, 552, 655, 683, 739, 822, 864], "ζ = 1/2": [-81, 47, 48, 69, 87, 118, 121, 132, 159, 180, 222, 224, 251, 253, 272, 280, 303, 379, 440, 496, 521, 559, 656, 683, 734, 824, 862]}}, "density_of_states": {"bin_width_cm-1": 50, "percent_of_modes": [3, 10, 11, 12, 10, 7, 6, 6, 4, 5, 2, 1, 3, 6, 4, 1, 4, 4], "percent_imaginary": 2.8}, "mean_frequency_cm-1": null, "zero_point_energy_meV_per_atom": null, "vibrational_entropy_J_per_K_mol_atoms": null, "isochoric_heat_capacity_J_per_K_mol_atoms": null}, "ground_state": {"method": "r²SCAN+rVV10", "program": "our DFT code", "energy_above_hull_meV_per_atom": 104, "magnetic_order": "none"}, "notes_on_the_results": {"notes": ["There are imaginary modes at 6 of the 6 wavevectors that were calculated. The lowest calculated mode is 123i cm⁻¹ at q = (1/2, 1/2, 1/2). It has 90% of its kinetic energy on O. O moves furthest. So the crystal would distort at 0 K, unless zero-point motion prevents it. Heat can make such a structure stable, which harmonic phonons can't show.", "The sums over the modes don't count as values, since they need every mode to be real. With every imaginary mode, which is 2.8% of all, taken as a real one of the same size, the sums over the zone give a mean frequency of 339 cm⁻¹, a zero-point energy of 63.1 meV per atom, and at 298 K an entropy of 23.6 and a heat capacity of 19.4 J/(K·mol of atoms)."]}, "run_times": {"this_property": ["Our DFT code, r²SCAN+rVV10 single point (9 atoms, 192 k-points): 19 s on 4 vCPUs (AMD EPYC).", "Our DFT code, r²SCAN+rVV10 single point, 144 runs: from 5 s (9 atoms, 192 k-points) to 15 s (18 atoms, 96 k-points) on 16 vCPUs (AMD EPYC), summing to 26 min.", "Our DFT code, r²SCAN DFPT permittivity and Born charges with their ground state (9 atoms, 120 k-points, further k-points of its own for the field's response): 11 s on 16 vCPUs (AMD EPYC).", "phonopy, phonon spectrum and thermal properties from given force constants (9 atoms): 4 s on 4 vCPUs (AMD EPYC).", "phonopy, phonon density of states from given force constants (9 atoms): 2 s on 4 vCPUs (AMD EPYC).", "phonopy, phonon dispersion from given force constants (9 atoms): 1 s on 4 vCPUs (AMD EPYC).", "Together these used 7.0 vCPU-hours."]}}